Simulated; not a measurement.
{"formula": "Ca2Fe6P5", "space_group": "I4/mmm", "property": "magnetic ground state among collinear orders", "method": {"name": "r²SCAN", "program": "dft", "known_error": "On metals of V to Ni other than oxides and halides in our tests, it told rightly whether a magnet has a net moment or is an antiferromagnet in 82 of 96, made strong magnets' net moments 14% too large on average, and gave moments to 13 of 22 that have no magnetic order. Its competing phases and elements may have used any of our builds. Put on one zero, their energies agreed within 0.13 meV per atom in nine of ten, but about one magnetic run in fifty ended in another state."}, "notes": ["The moments are spins alone, and a site's is that within a sphere whose radius is about 0.4 of its atom's shortest bond.", "A label such as Fe1 counts that element's sites, in the structure's order.", "r²SCAN puts the magnetic metals Cr, Fe and Co too low in energy beside many of their compounds, so one that has been made can seem unstable, most of all where that element is among its competing phases.", "Plain r²SCAN's moments in the antiferromagnetic metals that we tested were about right where the measured ones are large, but 1 to 2 μB too high where those are about 2 μB or less. Plain r²SCAN also gives moments, small or large, to many metals that have no magnetic order.", "In square sheets of Fe in tetrahedra, r²SCAN gives moments that are too large, and often a gap. Real crystals with such sheets are mostly metals, with smaller moments or, as in FeSe and LiFeAs, no magnetic order."], "caution": "Some of these results are doubtful; see the notes after them.", "values": {"magnetic_order": "antiferromagnetic", "kind_of_order_is_decided_in_this_method": true, "net_moment_μB_per_formula_unit": 0.0, "site_moments_μB": {"Fe1": [2.22, -2.22], "Fe2": [2.36, -2.36]}, "list_of_orders": [{"order": "the ground state's order (spins opposed in none of the Fe2–Fe2 pairs at 2.64 Å, half of the Fe1–Fe1 pairs at 2.67 Å, half of the Fe2–Fe2 pairs at 2.67 Å and all of the Fe1–Fe2 pairs at 5.69 Å)", "energy_meV_per_magnetic_atom": -181}, {"order": "spins opposed in none of the Fe2–Fe2 pairs at 2.64 Å, half of the Fe1–Fe1 pairs at 2.67 Å, half of the Fe2–Fe2 pairs at 2.67 Å and none of the Fe1–Fe2 pairs at 5.69 Å", "energy_meV_per_magnetic_atom": -170}, {"order": "spins opposed in all of the Fe2–Fe2 pairs at 2.64 Å, all of the Fe1–Fe1 pairs at 2.67 Å, none of the Fe2–Fe2 pairs at 2.67 Å and half of the Fe1–Fe2 pairs at 5.69 Å", "energy_meV_per_magnetic_atom": -56}, {"order": "parallel spins", "energy_meV_per_magnetic_atom": 0}]}, "structure": {"cell": {"a": 3.776, "c": 28.038}, "sites": [["Ca", "4e", 0, 0, 0.1494], ["Fe", "4d", 0, 0.5, 0.25], ["Fe", "8g", 0, 0.5, 0.0472], ["P", "2a", 0, 0, 0], ["P", "4e", 0, 0, 0.2942], ["P", "4e", 0, 0, 0.4068]], "relaxed_in": "r²SCAN", "starting_structure": "a calculated one from the Open Quantum Materials Database"}, "ground_state": {"method": "r²SCAN", "program": "dft", "energy_above_hull_meV_per_atom": 44}, "notes_on_the_results": {"notes": ["By their coarse meshes of k-points, the list's energies can be several meV off.", "Spins are parallel out to 2.64 Å, and opposed in half of the Fe1–Fe1 pairs at 2.67 Å and in half of the Fe2–Fe2 pairs at 2.67 Å.", "This is the lowest state found from 40 collinear starts. The list's distances and energies, per Fe, are from rougher runs with fewer k-points, on one structure close to the final one. With the two compared states relaxed and with the full k-points, this state lies 127 meV per Fe below parallel spins. The list leaves out further states, from −45 up.", "In its magnetic order, a distortion strains the crystal by up to 2.1%, which is averaged out in the structure that is given."]}}